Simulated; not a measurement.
{"material": "P4/mmm MnPt(001) on P2₁/m HfTe₃(001)", "family": "joints between two conductors", "design": {"substrate": "HfTe3", "film": "MnPt", "fit": 1}, "method": "One abrupt interface between two stoichiometric slabs in vacuum, at 0 K, with the film strained to the substrate. Indices are on the axes of each space group's standard setting. Each crystal was relaxed beforehand in r²SCAN+rVV10 in VASP. The learned potential PET-MAD ranked its faces and endings, and with D3 chose the arrangement, and but for magnetic metals and some other magnets set the film's thinning and inner displacements and each slab's far face, which DFT holds as they are. r²SCAN+rVV10 in our DFT code (PAW, 480 eV, dipole correction) relaxed up to 6 Å on each side of the interface, and the same atoms of each slab alone, for up to three pairs of endings. The values are those of the pair with the highest work of separation less the cost of its two cuts, which is the potential's less what the bare slabs gain in DFT.", "check_against_measurements": {"summary": "The works were compared with published values for 30 pairs. The 6 pairs of solid elements, whose values rest on estimated surface energies, were 0.27 J/m² off (root mean square), but the 24 of a metal on a carbide, nitride or boride, mostly measured as liquid drops and then raised by 28% (the median by which the solid metals' calculated surface energies exceed their liquids' measured surface tensions), were 1.3 J/m² too high on average, and their differences hardly beat predicting none (1.15 against 1.26 J/m²). The work functions of 41 faces, nearly all of elements, were 0.31 eV off, and 0.11 eV too low on average. Works between other compounds, and the distance, are unchecked. About a fifth of the library was added after this comparison: most of its magnets, ordered alloys and semimetals, every crystal of over 24 atoms, and those with Pr, Nd or a noble gas.", "properties": {"work of separation": {"bar": "missed, with an error in a change of 1.18 J/m², against a bar of 0.45 and 1.44 for predicting no change", "least_change_taken_as_resolved": "1.45 J/m²"}, "contact potential": {"bar": "missed, with an error in a change of 0.41 eV, against a bar of 0.30 and 0.82 for predicting no change", "least_change_taken_as_resolved": "0.45 eV"}}}, "warnings": ["r²SCAN often makes a magnetic metal's moments too large, as it may MnPt's.", "Nothing tests how far the two crystals would react in time, or whether this interface could be grown. Other faces, endings or oxygen contents can give very different values."], "caution": "Some of these results are doubtful; see the notes after them.", "substrate": {"formula": "HfTe3", "space_group": "P2_1/m", "lattice_lengths_A": [5.902, 3.93, 10.174], "face": "(001)", "cells_in_the_ending": 1, "outer_planes_before_relaxing": "Te₂, Hf at 1.7 Å, Te at 2.8 Å", "on_the_relaxed_bare_face": "each element's outermost atom lies at a depth of 0.0 Å for Te and 1.7 Å for Hf", "bare_work_function_eV": 4.92}, "film": {"formula": "MnPt", "space_group": "P4/mmm", "lattice_lengths_A": [2.826, 2.826, 3.649], "face": "(001)", "cells_in_the_ending": 1, "outer_planes_before_relaxing": "Mn₂, Pt₂ at 1.8 Å", "on_the_relaxed_bare_face": "each element's outermost atom lies at a depth of 0.0 Å for Mn and 1.8 Å for Pt", "note": "The lattice lengths are the unstrained crystal's, and the bare levels the strained film's.", "bare_work_function_eV": 4.65}, "fit": "3 cells of MnPt(001) on 2 of HfTe₃(001), with [110] along [010], in 46.4 Å² and 80 atoms; the film is strained by −1.5% and −1.6% in the plane and +1.8% along its normal", "values": {"work_of_separation_J_per_m2": 1.61, "shortest_distance_across_A": 2.69, "contact_potential_eV": -0.28}, "standard_errors": {}, "definitions": {"work_of_separation_J_per_m2": "The energy to part the interface into two relaxed slabs, with the film still strained.", "shortest_distance_across_A": "The shortest distance between an atom of the substrate and one of the film.", "contact_potential_eV": "The film's work function less the substrate's, on the bare faces that join."}, "search": ["the learned potential PET-MAD, with D3's dispersion, relaxed 32 placings of 2 pairs of endings, and has a work of separation of 3.14 J/m² for this one", "HfTe₃ ends, before relaxing and in one cell of its face, in Te₂, Hf at 1.7 Å, Te at 2.8 Å", "MnPt ends, before relaxing and in one cell of its face, in Mn₂, Pt₂ at 1.8 Å", "the potential has no spin, and was given V in place of Mn", "in the search, magnetic MnPt kept its bulk's structure throughout"], "other_endings": [], "bonding": "shortest distance across 2.69 Å (Mn–Te, the film's atom first); contacts within 1.17 times their covalent radii and 0.7 Å of both atoms' shortest: Mn–Te 21.6 per nm² at 2.69–2.89 Å", "magnetism": ["bulk MnPt is antiferromagnetic, with 4.0 µB on Mn, which came lowest from 6 collinear starts in VASP's r²SCAN before it was relaxed, by 72 meV for each magnetic atom; longer and non-collinear orders weren't tried, and the real crystal's may differ", "in our DFT code's spheres, which differ from VASP's, its magnetic atoms nearest the interface have 3.9 to 4.0 µB on Mn, against 4.2 µB on Mn at the bare face; inside the slab they have 4.0 µB on Mn", "MnPt's cells are counted as magnetic ones, and its slab's moments needn't cancel", "with spins started as in the bulk, the joined cell has −1.1 µB, and its parts 0.0"], "moments_of_the_structures_atoms_bohr_magnetons": [0.0, 0.0, -0.0, -0.0, -0.0, -0.0, 0.0, 0.0, -0.02, -0.01, -0.01, -0.0, 0.0, -0.04, -0.07, -0.03, 0.0, 0.0, 0.0, -0.0, -0.0, -0.0, 0.0, 0.0, -0.02, -0.02, -0.01, -0.0, -0.01, -0.03, -0.01, -0.09, -0.0, 0.0, 3.99, -4.0, -0.0, -0.0, 3.99, -4.0, -0.0, -0.0, 3.96, -3.98, -0.01, -0.03, 3.9, -4.05, -0.0, -0.0, 3.99, -4.0, -0.0, -0.0, 3.99, -4.0, -0.0, -0.0, 3.96, -3.96, 0.0, 0.0, 3.99, -4.0, -0.0, -0.0, 3.99, -4.0, -0.0, -0.0, 4.0, -3.99, 0.01, 0.0, 3.96, -3.96, -0.01, -0.0, 3.9, -4.03], "structure": {"cell_A": [[3.93, 0.0, 0.0], [0.0, 11.803, 0.0], [0.0, 0.0, 46.08]], "symbols": "Te Te Hf Te Te Hf Te Te Te Te Hf Te Te Hf Te Te Te Te Hf Te Te Hf Te Te Te Te Hf Te Te Hf Te Te Pt Pt Mn Mn Pt Pt Mn Mn Pt Pt Mn Mn Pt Pt Mn Mn Pt Pt Mn Mn Pt Pt Mn Mn Pt Pt Mn Mn Pt Pt Mn Mn Pt Pt Mn Mn Pt Pt Mn Mn Pt Pt Mn Mn Pt Pt Mn Mn", "substrate_atoms": 32, "positions_from_the_learned_potential_A": [[0.99, 0.89, 7.05], [0.98, 3.73, 7.08], [2.95, 2.3, 8.74], [2.95, 5.26, 9.89], [0.98, 2.3, 10.92], [0.98, 5.26, 12.07], [2.95, 3.84, 13.72], [2.95, 0.75, 13.77], [0.98, 2.32, 17.11], [0.98, 5.14, 17.17], [2.95, 3.72, 18.81], [2.95, 0.77, 19.86], [0.98, 3.63, 21.08], [0.99, 0.68, 21.91], [2.97, 5.01, 24.18], [2.95, 1.79, 23.78], [0.99, 6.8, 7.05], [0.98, 9.63, 7.08], [2.95, 8.21, 8.74], [2.95, 11.16, 9.89], [0.98, 8.2, 10.92], [0.98, 11.16, 12.07], [2.95, 9.74, 13.72], [2.95, 6.65, 13.77], [0.98, 8.23, 17.11], [0.98, 11.04, 17.17], [2.95, 9.62, 18.81], [2.95, 6.6, 20.1], [0.98, 9.62, 20.97], [0.98, 6.44, 22.25], [1.0, 10.87, 24.26], [2.94, 8.19, 23.62], [1.01, 7.0, 39.03], [2.97, 5.04, 39.03], [2.97, 7.0, 37.17], [1.01, 5.04, 37.17], [1.01, 7.0, 35.31], [2.97, 5.04, 35.31], [2.97, 7.0, 33.46], [1.01, 5.04, 33.46], [1.01, 7.0, 31.6], [2.97, 5.04, 31.6], [2.97, 7.0, 29.74], [1.01, 5.04, 29.74], [1.01, 7.0, 27.89], [2.97, 5.04, 27.89], [2.97, 7.0, 26.03], [1.01, 5.04, 26.03], [1.01, 3.07, 39.03], [2.97, 1.1, 39.03], [2.97, 3.07, 37.17], [1.01, 1.1, 37.17], [1.01, 3.07, 35.31], [2.97, 1.1, 35.31], [2.97, 3.07, 33.46], [1.01, 1.1, 33.46], [1.01, 3.07, 31.6], [2.97, 1.1, 31.6], [2.97, 3.07, 29.74], [1.01, 1.1, 29.74], [1.01, 3.07, 27.89], [2.97, 1.1, 27.89], [2.97, 3.07, 26.03], [1.01, 1.1, 26.03], [1.01, 10.94, 39.03], [2.97, 8.97, 39.03], [2.97, 10.94, 37.17], [1.01, 8.97, 37.17], [1.01, 10.94, 35.31], [2.97, 8.97, 35.31], [2.97, 10.94, 33.46], [1.01, 8.97, 33.46], [1.01, 10.94, 31.6], [2.97, 8.97, 31.6], [2.97, 10.94, 29.74], [1.01, 8.97, 29.74], [1.01, 10.94, 27.89], [2.97, 8.97, 27.89], [2.97, 10.94, 26.03], [1.01, 8.97, 26.03]], "relaxed_positions_A": [[0.99, 0.89, 7.05], [0.98, 3.73, 7.08], [2.95, 2.3, 8.74], [2.95, 5.26, 9.89], [0.98, 2.3, 10.92], [0.98, 5.26, 12.07], [2.95, 3.84, 13.72], [2.95, 0.75, 13.77], [0.98, 2.32, 17.11], [0.98, 5.14, 17.17], [2.95, 3.72, 18.81], [2.95, 0.76, 19.85], [0.98, 3.68, 20.98], [0.99, 0.7, 21.92], [2.97, 5.03, 24.05], [2.95, 1.9, 23.56], [0.99, 6.8, 7.05], [0.98, 9.63, 7.08], [2.95, 8.21, 8.74], [2.95, 11.16, 9.89], [0.98, 8.2, 10.92], [0.98, 11.16, 12.07], [2.95, 9.74, 13.72], [2.95, 6.65, 13.77], [0.98, 8.23, 17.11], [0.98, 11.04, 17.17], [2.95, 9.62, 18.81], [2.95, 6.62, 19.99], [0.98, 9.62, 20.96], [0.99, 6.5, 22.14], [1.0, 10.92, 24.37], [2.95, 8.15, 23.56], [1.01, 6.99, 39.11], [2.97, 5.02, 39.11], [2.97, 6.99, 37.25], [1.01, 5.02, 37.25], [1.01, 6.99, 35.39], [2.97, 5.02, 35.39], [2.97, 6.99, 33.54], [1.01, 5.02, 33.54], [1.01, 6.99, 31.68], [2.97, 5.02, 31.68], [2.97, 6.98, 29.83], [1.01, 5.02, 29.83], [1.01, 6.97, 27.92], [2.97, 5.03, 27.95], [2.97, 7.01, 26.08], [1.01, 5.02, 26.13], [1.01, 3.05, 39.11], [2.97, 1.09, 39.11], [2.97, 3.05, 37.25], [1.01, 1.09, 37.25], [1.01, 3.05, 35.39], [2.97, 1.09, 35.39], [2.97, 3.05, 33.54], [1.01, 1.09, 33.54], [1.01, 3.05, 31.68], [2.97, 1.09, 31.68], [2.97, 3.07, 29.83], [1.01, 1.11, 29.85], [1.01, 3.07, 27.92], [2.97, 1.09, 27.99], [2.97, 3.0, 26.11], [1.01, 1.1, 26.2], [1.01, 10.92, 39.11], [2.97, 8.96, 39.11], [2.97, 10.92, 37.25], [1.01, 8.96, 37.25], [1.01, 10.92, 35.39], [2.97, 8.96, 35.39], [2.97, 10.92, 33.54], [1.01, 8.96, 33.54], [1.01, 10.92, 31.68], [2.97, 8.96, 31.68], [2.97, 10.92, 29.86], [1.01, 8.93, 29.85], [1.01, 10.92, 28.04], [2.97, 8.94, 27.97], [2.97, 10.93, 26.23], [1.01, 8.91, 26.18]], "largest_force_eV_per_A": 0.077}, "notes_on_the_results": {"warnings": ["The joined cell has rearranged, moving an atom of Te in HfTe₃ by 2.0 Å, and another search could end elsewhere."]}, "run_times": ["structure search with the learned potential PET-MAD and D3 (80 atoms): 126 s on 16 vCPUs (AMD EPYC).", "r²SCAN+rVV10 relaxation of a slab in our DFT code, 3 runs (32 to 80 atoms): 74 to 693 s each on 16 vCPUs (Intel Xeon).", "r²SCAN+rVV10 single point of a slab in our DFT code (80 atoms): 361 s on 60 vCPUs (Intel Xeon).", "r²SCAN+rVV10 single point of a slab in our DFT code, 2 runs (32 to 48 atoms): 44 to 67 s each on 16 vCPUs (AMD EPYC, Intel Xeon)."]}